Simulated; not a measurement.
{"material": "amorphous SiO₂/largely crystalline HfO₂ with an oxide layer of 75% La and 25% Ba", "family": "dipole layers between amorphous silica and largely crystalline hafnia", "design": {"dopant": "La", "codopant": "Ba", "share": 25}, "added_cations_1e14_per_cm2": {"Ba": 1.81, "La": 5.44}, "method": "Learned potentials made this structure. NEP89 quenched the two films, and PET-MAD relaxed them, and then, with every mass set to 25 u, melted the middle of the stack at 5000 K, held it at 3200 K for 4.5 ps, cooled it to 1400 K in 9 ps and then to 100 K, and relaxed it. r²SCAN at 500 eV (PAW, Γ point, dipole correction) then relaxed it for up to 12 steps, towards 0.12 eV/Å. Atoms tagged 0 stayed where the potentials put them, and those tagged 2 moved as one body. The undoped stacks' and crystalline oxides' values were calculated beforehand in the DFT code, with the same PAW files. A threshold shift is the vacuum step of a blank, which is the same stack with a layer of HfO₂, less this stack's.", "check_against_measurements": "This method missed its check: for six elements, differences between mean shifts were 0.32 V off, where 0.25 was allowed and predicting no change gives 0.44. That supports a large change's direction, and not its size. The other quantities are unchecked. No measured shift was compared for Ba.", "limits": "There is no silicon channel, gate metal or fixed charge, and the layer was put at the interface by hand. The potentials have no explicit long-range electrostatics. PET-MAD's energies favour large dipoles more than r²SCAN's do, so it probably exaggerates differences between layers. The slab's free faces can set its gap. The melt's height is fixed by an assumed volume for each oxide, which the added thickness mostly repeats.", "note": "This is one small glass. Its step scatters from glass to glass by 0.6 to 1.2 V, depending on the layer, so only the mean of many is a prediction. A state's shares are as the DFT code divides it among the atoms, and another division would give other shares.", "zero_of_the_shifts": "The blank only adds HfO₂ to HfO₂, which should shift nothing, yet its vacuum step lies 0.26 ± 0.05 V from that of the stack with no layer, for an unknown cause. So the zero of these shifts is unsure by about that much, and those from the blank were mostly more negative than the measured ones.", "threshold_shift_of_all_cells_V": {"mean": -0.888, "standard_error": 0.074, "cells": 128, "mean_from_the_stack_with_no_layer": -0.624}, "r2SCAN": {"vacuum_step_hafnia_less_silica_eV": -1.55, "slab_gap_eV": 4.328, "highest_filled_state_shares": {"O": 0.93, "Si": 0.0, "Hf": 0.02, "La": 0.04, "Ba": 0.01}, "lowest_empty_state_shares": {"O": 0.39, "Si": 0.0, "Hf": 0.61, "La": 0.0, "Ba": 0.0}, "threshold_shift_V": -0.274, "largest_force_left_eV_per_angstrom": 0.067, "dopants": {"Ba": {"effective_coordination_number": 4.88, "oxygen_bond_angstrom": 2.664, "share_of_its_oxygens_on_Si": 0.27, "share_of_its_oxygens_on_Hf": 0.73}, "La": {"effective_coordination_number": 5.66, "oxygen_bond_angstrom": 2.441, "share_of_its_oxygens_on_Si": 0.41, "share_of_its_oxygens_on_Hf": 0.59}}, "Si_O_Si_bridges": 43, "oxygens_on_one_Si": 10, "O_O_bonds": 0}, "structure_from_the_learned_potentials": {"cell_angstrom": [10.5, 10.5, 29.0], "elements": "O Si O O O O O O Si Si O O O Si O O O Si O O Si O O O Si Si O Si Si Si Si O O O O O O Si Si O Si O Si O O O O O Si Si O O O Si O O O Si O O Si O Si O O Si Si O O O O O Hf O O O Hf O O O O O O O O O Hf O Hf O O O O O O O Hf O O O O O Hf O Hf O O O Hf O Hf Hf Hf O O O Hf O Hf Hf O O O Hf Hf O Hf O Hf O O Hf O O O Hf O Hf Hf Hf O Hf O O O O O La O O Ba O O Ba La La O La La O La O O", "tags": "1100001100011111010100011011000110001000100101011100010010010101011010002121112222112222121221221112211112122222121211112112212221221111121221111111111111111111111", "positions_angstrom": [[5.747, 4.512, 12.154], [0.809, 1.176, 9.213], [7.84, 9.416, 5.558], [8.157, 5.403, 7.347], [1.144, 0.239, 5.804], [3.814, 4.537, 5.545], [6.84, 8.689, 10.19], [6.672, 0.767, 9.622], [5.002, 1.686, 6.08], [2.759, 5.348, 6.507], [5.724, 2.92, 5.334], [4.486, 2.327, 12.838], [4.39, 9.749, 9.626], [3.036, 9.606, 10.507], [10.046, 1.596, 12.492], [5.761, 7.167, 12.037], [7.448, 3.324, 8.855], [9.494, 5.64, 11.099], [1.737, 1.59, 7.926], [0.373, 6.471, 11.328], [8.158, 5.497, 5.719], [0.932, 2.723, 5.606], [3.029, 6.828, 5.926], [9.256, 5.194, 9.58], [4.662, 1.725, 14.402], [9.995, 9.21, 8.61], [10.008, 8.556, 10.072], [0.15, 2.902, 11.749], [6.322, 9.556, 6.124], [4.019, 7.942, 6.542], [8.679, 4.283, 8.397], [5.179, 5.732, 9.93], [8.289, 6.678, 11.562], [1.177, 5.092, 6.406], [6.14, 9.698, 7.741], [0.122, 8.522, 5.561], [6.918, 4.837, 19.443], [4.744, 5.787, 8.404], [5.435, 4.437, 5.788], [9.903, 0.354, 8.659], [4.965, 5.798, 11.546], [5.652, 0.36, 5.463], [0.051, 3.935, 6.184], [7.039, 2.19, 12.145], [9.838, 3.474, 7.579], [5.256, 2.792, 10.225], [8.956, 8.503, 7.597], [1.862, 0.284, 10.186], [0.725, 8.051, 11.07], [6.221, 2.227, 9.026], [4.578, 7.365, 7.978], [5.369, 8.294, 5.71], [9.338, 4.465, 5.23], [7.182, 7.904, 11.592], [8.583, 6.984, 5.319], [2.973, 9.179, 6.451], [1.573, 3.149, 12.496], [1.333, 9.26, 6.408], [5.412, 1.902, 7.625], [0.359, 2.43, 10.155], [9.041, 8.372, 5.975], [3.485, 9.724, 12.054], [1.845, 1.586, 6.307], [7.415, 8.938, 12.815], [5.596, 4.886, 7.351], [5.673, 2.91, 11.82], [6.001, 9.811, 9.331], [3.397, 1.702, 5.897], [2.187, 8.216, 10.347], [3.217, 5.222, 8.09], [0.969, 8.95, 7.965], [6.674, 5.241, 5.09], [6.301, 7.77, 23.484], [6.072, 8.511, 15.926], [10.257, 6.031, 23.857], [4.072, 6.077, 20.199], [0.081, 4.09, 16.128], [9.193, 2.519, 20.312], [2.199, 9.528, 23.904], [5.004, 9.519, 23.854], [2.518, 4.272, 22.08], [10.298, 4.283, 21.894], [9.132, 9.493, 20.193], [9.234, 0.786, 18.039], [2.2, 6.022, 23.898], [7.774, 0.773, 22.093], [6.3, 0.771, 23.48], [7.446, 9.524, 23.91], [8.071, 5.994, 18.361], [10.305, 0.774, 21.897], [6.517, 7.369, 18.494], [10.25, 2.535, 23.848], [2.524, 0.772, 22.089], [1.426, 7.714, 18.303], [5.055, 7.764, 21.896], [7.776, 7.777, 22.1], [5.033, 0.834, 19.75], [1.31, 5.59, 19.902], [1.319, 0.331, 17.58], [5.047, 4.269, 21.888], [2.194, 2.527, 23.899], [1.244, 2.484, 15.833], [10.345, 0.863, 19.682], [1.114, 9.681, 19.927], [10.395, 4.134, 19.767], [10.306, 7.788, 21.904], [9.218, 6.105, 20.184], [7.77, 4.278, 22.087], [3.638, 6.022, 22.371], [7.441, 2.524, 23.899], [8.888, 6.027, 22.384], [1.05, 4.276, 23.477], [2.609, 6.014, 18.518], [5.053, 0.766, 21.893], [0.667, 10.236, 14.836], [5.003, 6.015, 23.849], [5.15, 7.967, 19.817], [3.744, 9.436, 20.228], [10.367, 7.914, 19.748], [10.299, 0.867, 16.219], [4.999, 2.522, 23.846], [9.23, 2.58, 15.618], [6.235, 9.719, 19.6], [1.056, 7.777, 23.487], [1.051, 0.776, 23.482], [5.992, 2.341, 18.932], [3.64, 9.523, 22.376], [7.446, 6.02, 23.908], [8.884, 2.528, 22.374], [4.287, 4.74, 18.004], [10.256, 9.535, 23.868], [3.634, 2.523, 22.37], [1.003, 2.553, 19.201], [7.068, 5.684, 16.565], [4.128, 2.95, 15.349], [5.403, 6.842, 16.64], [1.725, 4.719, 17.254], [6.296, 4.272, 23.476], [2.481, 9.484, 18.496], [8.892, 9.528, 22.388], [2.524, 7.775, 22.092], [5.152, 4.13, 19.74], [3.833, 2.533, 20.256], [9.202, 7.716, 18.053], [9.488, 4.528, 17.89], [6.189, 1.332, 14.755], [3.942, 0.442, 18.123], [2.849, 2.483, 17.482], [0.644, 8.879, 12.436], [4.202, 6.693, 15.072], [6.903, 3.051, 16.638], [8.704, 10.171, 15.668], [3.964, 7.742, 18.073], [9.94, 7.974, 14.488], [8.112, 0.771, 13.476], [7.692, 9.505, 17.694], [9.682, 4.23, 11.884], [4.837, 8.732, 13.906], [1.748, 0.571, 13.085], [3.508, 5.877, 12.17], [2.724, 4.674, 13.912], [0.533, 5.352, 14.734], [3.764, 0.372, 14.512]]}, "structure_after_r2SCAN": {"cell_angstrom": [10.5, 10.5, 29.0], "elements": "O Si O O O O O O Si Si O O O Si O O O Si O O Si O O O Si Si O Si Si Si Si O O O O O O Si Si O Si O Si O O O O O Si Si O O O Si O O O Si O O Si O Si O O Si Si O O O O O Hf O O O Hf O O O O O O O O O Hf O Hf O O O O O O O Hf O O O O O Hf O Hf O O O Hf O Hf Hf Hf O O O Hf O Hf Hf O O O Hf Hf O Hf O Hf O O Hf O O O Hf O Hf Hf Hf O Hf O O O O O La O O Ba O O Ba La La O La La O La O O", "tags": "1100001100011111010100011011000110001000100101011100010010010101011010002121112222112222121221221112211112122222121211112112212221221111121221111111111111111111111", "positions_angstrom": [[5.221, 4.508, 12.235], [0.778, 1.202, 9.191], [7.84, 9.416, 5.558], [8.157, 5.403, 7.347], [1.144, 0.239, 5.804], [3.814, 4.537, 5.545], [6.757, 8.66, 10.142], [6.61, 0.777, 9.661], [5.002, 1.686, 6.08], [2.759, 5.348, 6.507], [5.724, 2.92, 5.334], [4.382, 2.114, 12.662], [4.327, 9.776, 9.564], [2.974, 9.635, 10.45], [9.985, 1.592, 12.387], [5.709, 7.137, 12.016], [7.448, 3.324, 8.855], [9.459, 5.654, 11.08], [1.737, 1.59, 7.926], [0.333, 6.484, 11.316], [8.158, 5.497, 5.719], [0.932, 2.723, 5.606], [3.029, 6.828, 5.926], [9.264, 5.212, 9.556], [4.541, 1.682, 14.274], [9.995, 9.21, 8.61], [9.971, 8.569, 10.074], [0.091, 2.916, 11.67], [6.322, 9.556, 6.124], [4.019, 7.942, 6.542], [8.679, 4.283, 8.397], [5.2, 5.72, 9.92], [8.226, 6.668, 11.512], [1.177, 5.092, 6.406], [6.14, 9.698, 7.741], [0.122, 8.522, 5.561], [6.666, 4.767, 19.042], [4.744, 5.787, 8.404], [5.435, 4.437, 5.788], [9.903, 0.354, 8.659], [4.78, 5.887, 11.482], [5.652, 0.36, 5.463], [0.051, 3.935, 6.184], [6.958, 2.49, 12.094], [9.838, 3.474, 7.579], [5.18, 2.852, 10.147], [8.956, 8.503, 7.597], [1.811, 0.32, 10.173], [0.7, 8.058, 11.057], [6.201, 2.245, 9.024], [4.578, 7.365, 7.978], [5.369, 8.294, 5.71], [9.338, 4.465, 5.23], [7.111, 7.88, 11.542], [8.583, 6.984, 5.319], [2.973, 9.179, 6.451], [1.524, 3.152, 12.384], [1.333, 9.26, 6.408], [5.412, 1.902, 7.625], [0.295, 2.477, 10.077], [9.041, 8.372, 5.975], [3.432, 9.765, 11.986], [1.845, 1.586, 6.307], [7.327, 8.952, 12.723], [5.596, 4.886, 7.351], [5.487, 2.952, 11.76], [5.944, 9.819, 9.317], [3.397, 1.702, 5.897], [2.132, 8.246, 10.288], [3.217, 5.222, 8.09], [0.969, 8.95, 7.965], [6.674, 5.241, 5.09], [5.992, 7.882, 23.098], [5.836, 8.494, 15.786], [9.948, 6.144, 23.472], [3.724, 6.171, 19.84], [-0.113, 4.144, 15.813], [8.918, 2.642, 19.919], [1.89, 9.64, 23.519], [4.695, 9.631, 23.468], [2.209, 4.384, 21.695], [9.989, 4.395, 21.508], [8.842, 9.575, 19.774], [8.885, 0.966, 17.699], [1.891, 6.134, 23.513], [7.465, 0.885, 21.707], [5.991, 0.883, 23.095], [7.137, 9.636, 23.525], [7.803, 6.032, 18.029], [9.996, 0.887, 21.512], [6.249, 7.362, 18.276], [9.941, 2.647, 23.462], [2.214, 0.885, 21.704], [1.129, 7.858, 17.804], [4.746, 7.877, 21.51], [7.467, 7.89, 21.714], [4.714, 0.93, 19.368], [0.877, 5.958, 19.56], [0.924, 0.553, 17.532], [4.738, 4.381, 21.502], [1.885, 2.639, 23.514], [1.07, 2.558, 15.567], [10.081, 0.937, 19.309], [0.833, 9.668, 19.645], [10.148, 4.219, 19.408], [9.997, 7.901, 21.519], [8.837, 6.212, 19.843], [7.461, 4.391, 21.702], [3.329, 6.134, 21.985], [7.132, 2.636, 23.513], [8.579, 6.14, 21.998], [0.741, 4.388, 23.092], [2.285, 6.192, 18.2], [4.744, 0.878, 21.507], [0.677, 10.231, 14.862], [4.694, 6.127, 23.464], [4.857, 8.098, 19.459], [3.442, 9.578, 19.87], [10.11, 7.937, 19.361], [10.078, 0.962, 15.966], [4.69, 2.635, 23.461], [9.061, 2.644, 15.243], [5.92, 9.83, 19.194], [0.747, 7.89, 23.102], [0.742, 0.888, 23.096], [5.544, 2.443, 18.444], [3.33, 9.635, 21.99], [7.137, 6.132, 23.523], [8.574, 2.64, 21.988], [4.055, 5.001, 17.607], [9.947, 9.648, 23.483], [3.325, 2.635, 21.984], [0.796, 2.686, 19.006], [6.8, 5.715, 16.251], [4.051, 2.982, 15.132], [5.107, 6.773, 16.431], [1.415, 4.768, 17.103], [5.987, 4.384, 23.09], [2.161, 9.596, 18.179], [8.583, 9.64, 22.002], [2.215, 7.887, 21.707], [4.858, 4.26, 19.355], [3.538, 2.664, 19.875], [8.945, 7.735, 17.646], [9.225, 4.578, 17.533], [6.056, 1.231, 14.602], [3.608, 0.516, 17.762], [2.66, 2.608, 17.213], [0.635, 8.89, 12.418], [3.958, 6.707, 14.836], [6.797, 3.098, 16.354], [8.573, 10.227, 15.348], [3.67, 7.866, 17.769], [9.909, 8.025, 14.487], [7.952, 0.815, 13.208], [7.451, 9.556, 17.37], [9.623, 4.235, 11.853], [4.74, 8.795, 13.789], [1.68, 0.585, 13.035], [3.293, 6.156, 11.948], [2.646, 4.804, 13.661], [0.438, 5.439, 14.507], [3.603, 0.377, 14.488]]}, "run_times": ["melt and quench of 2 cells with the learned potential PET-MAD, 64 runs (163 atoms): 2,052 to 6,384 s each on 4 vCPUs (AMD EPYC, Intel Xeon).", "r²SCAN relaxation, 128 runs (163 atoms): 150 to 1,364 s each on 16 vCPUs (AMD EPYC, Intel Xeon).", "HSE06 single point, 4 runs (163 atoms): 572 to 714 s each on 16 vCPUs (AMD EPYC)."]}